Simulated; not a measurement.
{"formula": "CsSn2Br5", "space_group": "I4/mcm", "property": "relaxed structure and formation energy", "method": {"name": "r²SCAN+rVV10", "program": "dft", "known_error": "On compounds with a large volume per atom in our tests, it missed measured formation enthalpies by 0.06 eV per atom and volumes by 1.7% on average. Its competing phases and elements may have used any of our builds. Put on one zero, their energies agreed within 0.13 meV per atom in nine of ten, but about one magnetic run in fifty ended in another state."}, "notes": ["The values with spin–orbit coupling rest on a further run, with no atom moved. All the others leave it out.", "The hull is built from a list of measured and predicted phases of these elements, in the same method. Most of those were relaxed by a learned potential and then loosely by DFT, which in a few left the potential's cell as it was.", "A label such as Br1 counts that element's sites, in the structure's order.", "The formation energy is relative to bcc Cs, grey Sn and solid Br₂.", "Our list of phases has no other structure of this formula, so none was compared.", "The gap of a halide in r²SCAN+rVV10 is typically 25 to 35% too narrow, by our tests."], "caution": "Some of these results are doubtful; see the notes after them.", "structure": {"cell": {"a": 8.443, "c": 15.165}, "sites": [["Cs", "4a", 0, 0, 0.25], ["Sn", "8h", 0.1818, 0.6818, 0], ["Br", "4c", 0, 0, 0], ["Br", "16l", 0.1582, 0.6582, 0.3698]], "relaxed_in": "r²SCAN+rVV10", "before_relaxation": {"source": "a measured one from the Crystallography Open Database", "space_group": "I4/mcm", "cell": {"a": 8.483, "c": 15.28}, "sites": [["Cs", "4a", 0, 0, 0.25], ["Sn", "8h", 0.1809, 0.6809, 0], ["Br", "4c", 0, 0, 0], ["Br", "16l", 0.1602, 0.6602, 0.3716]]}}, "values": {"formation_energy_eV_per_atom": -1.18, "energy_above_hull_meV_per_atom": 0, "cohesive_energy_eV_per_atom": 3.07, "band_gap_eV": 2.61, "gap_is_direct": false, "least_direct_gap_eV": 2.82, "density_g_per_cm3": 4.73, "volume_Å3_per_atom": 33.78, "magnetic_order": "none", "formation_energy_with_spin_orbit_eV_per_atom": -1.171, "band_gap_with_spin_orbit_eV": 2.54, "least_direct_gap_with_spin_orbit_eV": 2.71, "dimensions_of_bonding": 3, "is_polar": false, "nearest_neighbours_Å": {"Sn–Br": 2.75, "Cs–Br": 3.66}, "neighbours": {"Cs": "10 Br (8 at 3.66 and 2 at 3.79 Å)", "Sn": "8 Br (2 at 2.75, 2 at 3.09 and 4 at 3.49 Å, the nearest two 92° apart)", "Br1": "4 Sn at 3.09 Å and 2 Cs at 3.79 Å", "Br2": "3 Sn (1 at 2.75 and 2 at 3.49 Å) and 2 Cs at 3.66 Å"}, "lowest_mixture_of_other_formulas": [{"formula": "CsSnBr3", "space_group": "Pnma", "share_of_atoms": 0.625, "formation_energy_eV_per_atom": -1.356, "structure_is_from": "the Materials Project"}, {"formula": "SnBr2", "space_group": "Pnma", "share_of_atoms": 0.375, "formation_energy_eV_per_atom": -0.832, "structure_is_from": "the Materials Project"}], "energy_above_that_mixture_meV_per_atom": -21}, "measured": ["Measured at an unlisted temperature: a = 8.483 Å and c = 15.280 Å (Abrahams et al., Journal of Solid State Chemistry 160, 382, 2001; COD 1525544). The relaxed volume is 1.7% smaller. In the measured cell, the relaxed fractional coordinates put every atom within 0.04 Å of its measured place.", "The measured optical gap is about 3.3 eV, at an unstated temperature, by diffuse reflectance, on a powder, taken here to be of the form with space group I4/mcm (López et al., Inorganic Chemistry, 2024).", "Measured: band gap 3.3 eV (powder, diffuse reflectance).", "Measured: optical gap 3.3 eV (powder, diffuse reflectance).", "Measured: volume 34.36 Å³/atom (diffraction)."], "notes_on_the_results": {"notes": ["A learned potential took the relaxation's first steps, and DFT finished it. Its relaxation looked for no distortion of lower symmetry, except any that an order of spins or orbitals brings. A separate calculation of its harmonic phonons, in the same method, gave an imaginary mode. That may mean that the crystal would distort at 0 K. These values are for the structure as given.", "Through its 8 Br, Sn shares faces with 5 Sn, and corners with 2 Sn. That count leaves out Cs.", "The relaxed crystal is itself among the listed phases, one from the Materials Project, and the Materials Project or the COD lists a sample in its space group.", "No moments survive from a start with parallel spins.", "The band gap is indirect, from a point near k = (0.3, 0.3, 1) to the zone-boundary point k = (0, 0, 1). The least direct gap lies at the zone-boundary point k = (0, 0, 1). Here k is in the reciprocal axes of the conventional cell."]}, "run_times": {"relaxation_and_ground_state": ["r²SCAN+rVV10 single point, 3 runs (16 atoms): from 6 s (16 k-points) to 25 s (75 k-points) on 4 vCPUs, summing to 43 s.", "r²SCAN+rVV10 relaxation (16 atoms, 16 k-points, 8 steps): 11 s on 16 vCPUs (AMD EPYC).", "r²SCAN+rVV10 single point with band energies, 2 runs (16 atoms, 16 k-points): 10 s (bands at 26 k-points) and 30 s (bands at 38 k-points) on 4 vCPUs.", "r²SCAN+rVV10+SOC single point with band energies (16 atoms, 16 k-points, bands at 10 k-points): 14 s on 16 vCPUs (AMD EPYC).", "Together these used 12 vCPU-minutes."]}}